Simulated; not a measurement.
{"formula": "Ca2AuGa2", "space_group": "C2/m", "property": "Mössbauer parameters", "of": {"nucleus": "197Au"}, "method": {"name": "r²SCAN", "program": "dft", "known_error": "Those of linear gold(I) were 11 to 38% too small, and those of square-planar gold(III) up to 1.9 mm/s off, most of all where the measured one is near zero."}, "notes": ["Spin–orbit coupling is left out, which can move the gradients at and beside Au. In our tests it moved some heavy elements' by next to nothing, and Bi's in Bi₂Se₃ by over half.", "The line was fitted to shifts from −1.47 to +2.45 mm/s, so one outside that range may be further off."], "values": {"sites": {"Au": {"isomer_shift_mm_per_s": null, "quadrupole_splitting_mm_per_s": 2.07, "Vzz_1e21_V_per_m2": 19.1, "asymmetry": 0.39, "Vzz_axis": "towards a neighbouring Ga"}}}, "structure": {"cell": {"a": 10.651, "b": 4.523, "c": 10.933, "beta": 117.99}, "sites": [["Ca", "4i", 0.0136, 0, 0.331], ["Ca", "4i", 0.1941, 0, 0.1127], ["Au", "4i", 0.2731, 0, 0.6566], ["Ga", "4i", 0.3582, 0, 0.4418], ["Ga", "4i", 0.4865, 0, 0.1094]], "relaxed_in": "r²SCAN", "starting_structure": "a calculated one from the Alexandria database"}, "ground_state": {"method": "r²SCAN", "program": "dft", "energy_above_hull_meV_per_atom": 46, "magnetic_order": "none"}, "notes_on_the_results": {"notes": ["The parameters are for atoms at rest. Velocities are for the γ ray of 77.3 keV. The splitting has the sign of eQVzz, for the ground level's tabulated quadrupole moment Q of +547 mb (Stone, IAEA, INDC(NDS)-0833, 2021).", "At Au the isomer shift comes out as +4.61 mm/s.", "By Löwdin's projections in the DFT code, Au's d orbitals hold 9.58 electrons, and dxy + dx²−y² − (dxz + dyz)/2 − dz² is −0.03, with z along the axis of Vzz. These counts move charge from anions to cations, so they compare only between sites with like neighbours, and to about 0.03 electron. A positive imbalance makes Vzz more positive, but uneven p orbitals, which aren't counted, often outweigh it.", "The isomer shift is against a source in Pt, from the density at the nucleus by a straight line that is fitted to the measured shifts of 12 sites. It misses those by nearly a fifth of their range, so the shift isn't given as a value."]}, "run_times": {"this_property": ["r²SCAN single point with electric field gradients (10 atoms, 1,920 k-points): 59 s on 16 vCPUs (Intel Xeon).", "r²SCAN single point with electric field gradients on a coarser k-mesh as a check (10 atoms, 960 k-points): 87 s on 4 vCPUs (Intel Xeon).", "r²SCAN single point (10 atoms, 450 k-points): 18 s on 16 vCPUs (AMD EPYC).", "Together these used 26 vCPU-minutes."]}}